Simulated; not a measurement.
{"material": "monolayer Bi₂Te₃ on TiTe₂", "family": "contacts to monolayer semiconductors", "design": {"channel": "Bi2Te3", "contact": "TiTe2", "face": null}, "system": "monolayer Bi₂Te₃ on TiTe₂", "channel": "Bi₂Te₃", "contact": "TiTe₂", "contact_structure": "1T", "contact_face": "(0001)", "method": "One unstrained sheet on a slab of the contact, relaxed in r²SCAN+rVV10 by our DFT code, with 0.1 eV of Gaussian smearing, from a structure that the learned potential PET-MAD had chosen and relaxed. The Fermi level and the electrostatic potential are from r²SCAN+rVV10 single points in our DFT code. The work of separation is from r²SCAN+rVV10 single points on the whole and its two parts, in our DFT code. The free sheet's HSE06 band edges, from our DFT code, with spin–orbit shifts from HSE06 runs with and without the coupling in our DFT code, are placed by the electrostatic potential at the sheet's innermost atoms. The values are the cells' weighted mean. The check against measurements used spin–orbit shifts from r²SCAN+rVV10 in VASP, and wasn't repeated with the shifts that are used here.", "check_against_measurements": {"summary": "Against published spectra of 18 monolayers on clean conductors (such as those of Bruix et al.), hole barriers were 0.20 eV off (root mean square, and 0.64 at worst), and the change from one channel to another 0.13 eV off, while three monolayer transistors' electron barriers (Xing et al. and Liu et al.) were 0.16 to 0.63 eV under the calculated ones. The change from one contact to another is much less sure: in those spectra it was 0.23 eV off, no better than predicting no change (0.20), and in devices, mostly of thicker flakes that were calculated as one sheet, it was 0.34 eV off against 0.42, a gain that rests on one laboratory's series, with only 5 of 14 large calculated changes measured at half their size or more. One more measured contact gave no result, as its relaxation didn't settle. A later comparison, with one spectrum each of MoSSe, WSSe, PtTe₂, phosphorene, arsenene and PbI₂ (such as that of Sakano et al.), was worse: their hole barriers were 0.38 eV off (0.73 for phosphorene), and a change of channel 0.41 eV, against 0.73 for predicting none. Beyond those, only the dichalcogenides of Mo and W, PtSe₂, InSe and GaSe were compared. The other properties, the metallic compounds and most of the other contacts weren't.", "properties": {"electron barrier": {"bar": "missed, with an error of 0.23 eV in a change of contact in spectra, against 0.20 for predicting no change, though it met the bar in devices and, over all the spectra, for a change of channel", "least_change_taken_as_resolved": "0.45 eV"}, "hole barrier": {"bar": "missed, with an error of 0.23 eV in a change of contact in spectra, against 0.20 for predicting no change, though it met the bar in devices and, over all the spectra, for a change of channel", "least_change_taken_as_resolved": "0.45 eV"}}, "failed": {"a barrier's change between two contacts, against spectra": "an error in a change of 0.23 eV, against a bar of 0.40 and 0.20 for predicting no change, though it beat that against devices"}}, "limits": "This is an ideal, clean and static contact to an undoped sheet, unlike a metal that is evaporated straight onto one. The free sheet's edges are moved rigidly, which leaves out the contact's screening of the gap and the mixing of their states. Barriers read from transistors can be far lower. Only pure Fe, Co and Ni have spin, and no charge density wave is looked for, though a contact's free top layer can relax into one. The sheet can shift one thin slab's work function by up to about 0.3 eV.", "caution": "Some of these results are doubtful; see the notes after them.", "definitions": "The electron barrier is the sheet's conduction edge less the Fermi level, and the hole barrier the Fermi level less its valence edge. The spacing is between the two facing planes of atoms. The work of separation parts the two without letting either relax.", "free_sheet": {"structure": "quintuple layer", "lattice_A": [4.372, 4.372], "ionisation_energy_eV": 5.577, "electron_affinity_eV": 5.139}, "values": {"electron_barrier_eV": -0.212, "hole_barrier_eV": 0.65, "work_function_of_slab_underside_eV": 5.031, "vacuum_level_change_on_adding_sheet_eV": -0.098, "rigid_work_of_separation_J_per_m2": 0.25, "spacing_between_outer_planes_A": 3.61}, "cells": [{"contact_thickness": "2 layers", "contact_strains": [0.0006, 0.0006], "area_A2": 49.66, "weight": 1, "values": {"electron_barrier_eV": -0.212, "hole_barrier_eV": 0.65, "work_function_of_slab_underside_eV": 5.031, "vacuum_level_change_on_adding_sheet_eV": -0.098, "rigid_work_of_separation_J_per_m2": 0.25, "spacing_between_outer_planes_A": 3.61}, "largest_force_eV_per_A": 0.026, "structure_from_learned_potential": {"cell_A": [[-0.0, 7.573, 0.0], [-6.558, -3.786, 0.0], [0.0, 0.0, 35.31]], "symbols": ["Bi", "Bi", "Te", "Te", "Te", "Bi", "Bi", "Te", "Te", "Te", "Bi", "Bi", "Te", "Te", "Te", "Te", "Te", "Te", "Te", "Ti", "Ti", "Ti", "Ti", "Te", "Te", "Te", "Te", "Te", "Te", "Te", "Te", "Ti", "Ti", "Ti", "Ti", "Te", "Te", "Te", "Te"], "positions_A": [[-10.392, 2.716, 26.579], [-10.387, 5.243, 22.465], [-8.194, 3.972, 24.512], [-10.402, 2.752, 20.717], [-10.391, 5.243, 28.31], [-6.016, 2.71, 26.578], [-6.021, 5.241, 22.419], [-3.833, 3.993, 24.512], [-5.995, 2.693, 20.709], [-6.022, 5.24, 28.299], [-8.209, 6.496, 26.575], [-8.202, 9.022, 22.418], [-6.03, 7.759, 24.508], [-8.222, 6.495, 20.699], [-8.207, 9.026, 28.299], [0.011, 3.781, 17.163], [-3.286, 1.878, 17.157], [-0.006, 0.009, 17.136], [-3.266, -1.916, 17.13], [-1.098, 1.888, 15.441], [-4.365, -0.029, 15.442], [-1.076, 5.657, 15.44], [-4.371, 3.756, 15.439], [-5.466, -1.904, 13.729], [-2.184, -0.01, 13.73], [-5.463, 1.879, 13.725], [-2.185, 3.777, 13.725], [0.0, 3.786, 10.428], [-3.279, 1.893, 10.428], [0.0, 0.0, 10.428], [-3.279, -1.893, 10.428], [-1.093, 1.893, 8.717], [-4.372, 0.0, 8.717], [-1.093, 5.68, 8.717], [-4.372, 3.786, 8.717], [-5.465, -1.893, 7.0], [-2.186, 0.0, 7.0], [-5.465, 1.893, 7.0], [-2.186, 3.786, 7.0]]}, "structure_after_dft": {"cell_A": [[-0.0, 7.573, 0.0], [-6.558, -3.786, 0.0], [0.0, 0.0, 35.31]], "symbols": ["Bi", "Bi", "Te", "Te", "Te", "Bi", "Bi", "Te", "Te", "Te", "Bi", "Bi", "Te", "Te", "Te", "Te", "Te", "Te", "Te", "Ti", "Ti", "Ti", "Ti", "Te", "Te", "Te", "Te", "Te", "Te", "Te", "Te", "Ti", "Ti", "Ti", "Ti", "Te", "Te", "Te", "Te"], "positions_A": [[-10.39, 2.716, 26.549], [-10.39, 5.243, 22.457], [-8.199, 3.972, 24.498], [-10.401, 2.74, 20.731], [-10.391, 5.24, 28.265], [-6.019, 2.717, 26.549], [-6.024, 5.242, 22.436], [-3.834, 3.988, 24.496], [-6.002, 2.696, 20.722], [-6.02, 5.239, 28.262], [-8.209, 6.5, 26.548], [-8.203, 9.021, 22.435], [-6.026, 7.76, 24.489], [-8.213, 6.498, 20.711], [-8.206, 9.026, 28.262], [0.005, 3.779, 17.126], [-3.288, 1.878, 17.123], [-0.008, 0.004, 17.101], [-3.272, -1.917, 17.094], [-1.101, 1.89, 15.408], [-4.37, -0.022, 15.41], [-1.083, 5.665, 15.409], [-4.375, 3.765, 15.408], [-5.469, -1.902, 13.719], [-2.187, -0.007, 13.72], [-5.465, 1.881, 13.713], [-2.188, 3.779, 13.714], [0.0, 3.786, 10.446], [-3.279, 1.893, 10.446], [0.0, 0.0, 10.446], [-3.279, -1.893, 10.446], [-1.093, 1.893, 8.758], [-4.372, 0.0, 8.758], [-1.093, 5.68, 8.758], [-4.372, 3.786, 8.758], [-5.465, -1.893, 7.049], [-2.186, 0.0, 7.049], [-5.465, 1.893, 7.049], [-2.186, 3.786, 7.049]]}}], "notes_on_the_results": {"notes": ["a negative electron barrier means that there is none, and its size is overstated, by up to 0.79 eV, since in the slab's own method, which has no spin–orbit coupling, that band begins to fill so much later"]}, "run_times": ["starting structure from the learned potential PET-MAD (39 atoms): 18 s on 16 vCPUs (AMD EPYC).", "r²SCAN+rVV10 relaxation in our DFT code (39 atoms): 168 s on 16 vCPUs (AMD EPYC).", "r²SCAN+rVV10 single point in our DFT code (39 atoms): 103 s on 16 vCPUs (AMD EPYC).", "r²SCAN+rVV10 single points on the whole and its two parts in our DFT code (39 atoms): 69 s on 16 vCPUs (AMD EPYC).", "HSE06 run on the free sheet of Bi₂Te₃ for its spin–orbit shifts, without the coupling, started from r²SCAN, in our DFT code (5 atoms): 61 s on 16 vCPUs (Intel Xeon).", "HSE06 run on the free sheet of Bi₂Te₃ for its spin–orbit shifts, with the coupling, started from r²SCAN, in our DFT code (5 atoms): 1,877 s on 16 vCPUs (Intel Xeon)."]}